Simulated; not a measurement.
{"formula": "LaTi0.75Y0.25O3", "space_group": "Pnma", "property": "random alloy", "of": {"alloy": "LaTi1-xYxO3", "x": 0.25}, "method": {"name": "r²SCAN+U (U = 1.4 eV on Ti) on a special quasirandom cell of 80 atoms, at 0 K and without the entropy of mixing; the gap is HSE06's without spin–orbit coupling, from that cell's highest filled level to its lowest empty one", "program": "The DFT code, and icet 4.0 for the arrangement", "known_error": "In our tests on seven magnetic oxides of Ti or V, HSE06's gap was 0.9 to 2.2 eV wider than the measured one."}, "notes": ["The gap is that of one small arrangement, whose outermost levels may lie on a few atoms, so it can differ in a larger cell.", "In our tests two codes' mixing energies differed by up to 1.3 meV per atom, which here would be 0.03 eV in the interaction parameter.", "HSE06 can hold up the moments of an open d shell, and open a false gap in a compound that is really a metal, or make a real gap far too wide.", "r²SCAN+U can choose the wrong magnetic order for an end member, or give one to a crystal that really has none.", "The cell holds only 4 Y atoms, so it is a rough stand-in for a random alloy.", "The distances are means over each shared site's 6 nearest atoms."], "caution": "Some of these results are doubtful; see the notes after them.", "structure": {"cell": {"a": 5.776, "b": 8.084, "c": 5.7}, "sites": [["La", "4c", 0.0509, 0.25, 0.4895], [{"Ti": 0.75, "Y": 0.25}, "4a", 0, 0, 0], ["O", "4c", 0.4735, 0.25, 0.5984], ["O", "8d", 0.2021, 0.5514, 0.7029]], "relaxed_in": "r²SCAN+U", "starting_structure": "one between the relaxed LaTiO3 and LaYO3, both begun in the structure of LaTiO3, which is a measured one from the Crystallography Open Database"}, "values": {"band_gap_eV": 2.03, "mixing_energy_meV_per_atom": 23.2, "interaction_parameter_eV_per_shared_site": 0.617, "formation_energy_eV_per_atom": -3.622, "net_spin_moment_μB_per_atom": 0.0, "mean_sizes_of_spin_moments_in_atomic_spheres_μB": {"Ti": 0.66}, "density_g_per_cm3": 6.12, "volume_Å3_per_atom": 13.31, "volume_above_vegards_law_percent": 0.4, "mean_nearest_neighbour_distances_Å": {"Ti–O": 2.07, "Y–O": 2.22}}, "ground_state": {"method": "r²SCAN+U", "program": "dft", "energy_above_hull_meV_per_atom": 27}, "notes_on_the_results": {"notes": ["LaYO3 keeps this space group, but differs much from LaTiO3 in its atoms' places or its cell's shape, and the mixing energy and Vegard's law are taken from that form.", "Among measured and predicted phases the hull is of LaTiO3 (Pnma), La2O3 (P-3m1) and Y2O3 (Ia-3), and lies 4 meV per atom below those end members.", "The cell's spins were started in the antiferromagnetic order that was found for LaTiO3, with its ions' orbitals filled as in the end members. No other start was tried, so a lower state may exist, and a real alloy's spins may be disordered. The mixing energy is taken from each end member's own lowest state, which for LaYO3 has no moments.", "A U can give moments to a compound with one d electron that really has none, as it does the metal SrVO₃, and VO₂, whose ions really pair. An end member here has similarly small moments, so the alloy's values may share that doubt.", "The structure is the supercell's average, in LaTiO3's symmetry, and the atoms lie up to 0.34 Å from its sites. A learned potential took the relaxation's first steps, and DFT finished it.", "The formation energy is relative to double hcp La, Ti's fitted energy, hcp Y (ferromagnetic in r²SCAN, unlike the real metal; the moments lower that metal by about 40 meV per Y atom) and O₂'s fitted energy."]}, "run_times": {"this_property": ["r²SCAN+U single point, 11 runs (20 atoms): from 8 s (72 k-points, light settings) to 18 s (90 k-points, spin-polarised, light settings) on 4 vCPUs (AMD EPYC), summing to 2.7 min.", "r²SCAN+U single point, 20 runs (spin-polarised): from 9 s (20 atoms, 72 k-points, light settings) to 35 s (20 atoms, 150 k-points) on 16 vCPUs (AMD EPYC), summing to 6.9 min.", "r²SCAN+U search for the lowest filling of the orbitals, 2 runs (20 atoms, 18 k-points, spin-polarised, light settings): 11 to 94 s each on 4 vCPUs (AMD EPYC).", "r²SCAN+U relaxation, 3 runs (20 atoms, spin-polarised): from 22 s (36 k-points, 8 steps) to 52 s (72 k-points, 9 steps) on 16 vCPUs (AMD EPYC), summing to 1.7 min.", "r²SCAN+U single point with band energies, 2 runs (20 atoms, 150 k-points, spin-polarised): 21 s (bands at 43 k-points) and 26 s (bands at 96 k-points) on 16 vCPUs (AMD EPYC).", "The learned potential PET-MAD, first guess at the structure, which DFT may not use (20 atoms): 13 s on 4 vCPUs (AMD EPYC).", "r²SCAN single point, 3 runs (20 atoms): from 15 s (36 k-points, spin-polarised) to 22 s (144 k-points) on 4 vCPUs (AMD EPYC), summing to 55 s.", "r²SCAN relaxation (20 atoms, 36 k-points, 6 steps): 8 s on 16 vCPUs (AMD EPYC).", "r²SCAN relaxation (20 atoms, 24 k-points, 6 steps): 21 s on 4 vCPUs (AMD EPYC).", "r²SCAN single point with band energies, 3 runs (20 atoms, 144 k-points): from 10 s (bands at 15 k-points) to 17 s (bands at 73 k-points) on 16 vCPUs (AMD EPYC), summing to 38 s.", "The learned potential PET-OMat, relaxations of the shaken end members, with the choice of their supercell (80 atoms): 22 s on 4 vCPUs (Intel Xeon).", "icet and the learned potential PET-OMat, search for a special quasirandom structure, and its relaxation to start DFT from (80 atoms): 29 s on 4 vCPUs (Intel Xeon).", "r²SCAN+U relaxation, unconverged (80 atoms, 12 k-points, spin-polarised, 6 steps): 7.3 min on 16 vCPUs (AMD EPYC).", "r²SCAN+U relaxation (80 atoms, 12 k-points, spin-polarised, 4 steps): 3.5 min on 16 vCPUs (AMD EPYC).", "r²SCAN+U single point (80 atoms, 48 k-points, spin-polarised): 9.8 min on 16 vCPUs (AMD EPYC).", "r²SCAN+U single point with band energies, 2 runs (80 atoms, 48 k-points, spin-polarised): 9.7 min (bands at 30 k-points) and 17 min (bands at 81 k-points) on 16 vCPUs (AMD EPYC).", "HSE06 single point with band energies (80 atoms, 4 k-points, bands at 3 k-points, spin-polarised): 3.9 min on 32 vCPUs (AMD EPYC).", "Together these used 18 vCPU-hours.", "Its runs, timed or not, include those on its pure end members."]}}